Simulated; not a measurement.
{"formula": "Rb2TlGaBr4", "space_group": "P2/m", "property": "spin–orbit splittings at the band edges", "method": {"name": "r²SCAN with spin–orbit coupling", "program": "dft", "known_error": "In our tests on 11 semiconductors with no atom heavier than tellurium, r²SCAN's split-off energies were typically 5% under the measured ones (in Carrier and Wei, arXiv:cond-mat/0403409), while its gaps are usually too narrow, and its spin splittings have had only one test against measurement (Sakano et al., arXiv:1205.3005)."}, "notes": ["The bands, and so the gap, were made self-consistent with spin–orbit coupling, with no atom moved.", "The crystal has an inversion, which with time reversal keeps every level twofold, so no band's spins are split.", "Coordinates of k are in the reciprocal axes of the conventional cell.", "The remaining notes are on the crystal's structure and ground state.", "Without spin–orbit coupling, the gap in r²SCAN+rVV10 of a halide of Tl or Pb is typically about 10% too narrow."], "values": {"r²SCAN_gap_without_the_coupling_eV": 3.33, "r²SCAN_gap_with_the_coupling_eV": 3.23, "valence_top_at": "zone-boundary point k = (0, 0.5, 0.5)", "conduction_bottom_at": "zone-boundary point k = (0.5, 0, 0)", "valence_spin_splitting_meV": 0, "valence_spin_splitting_coefficient_α_eV_Å": 0, "conduction_spin_splitting_meV": 0, "conduction_spin_splitting_coefficient_α_eV_Å": 0}, "structure": {"cell": {"a": 8.099, "b": 4.703, "c": 8.151, "beta": 109.55}, "sites": [["Rb", "1a", 0, 0, 0], ["Rb", "1f", 0, 0.5, 0.5], ["Tl", "1e", 0.5, 0.5, 0], ["Ga", "1g", 0.5, 0, 0.5], ["Br", "2m", 0.263, 0, 0.7454], ["Br", "2n", 0.2683, 0.5, 0.2643]], "relaxed_in": "r²SCAN+rVV10", "starting_structure": "a calculated one from the Alexandria database"}, "ground_state": {"method": "r²SCAN+rVV10", "program": "dft", "energy_above_hull_meV_per_atom": 96, "magnetic_order": "none"}, "notes_on_the_results": {"notes": ["Without the coupling, neither edge is a threefold level that lies clear of the other bands, so no split-off energy is given."]}, "run_times": {"this_property": ["r²SCAN single point, 2 runs (8 atoms): 7 s (32 k-points) and 17 s (140 k-points) on 4 vCPUs (Intel Xeon).", "r²SCAN single point with band energies (8 atoms, 32 k-points, bands at 98 k-points): 6 s on 16 vCPUs (Intel Xeon).", "r²SCAN single point with band energies (8 atoms, 32 k-points, bands at 53 k-points): 21 s on 4 vCPUs (Intel Xeon).", "r²SCAN+SOC single point with band energies (8 atoms, 32 k-points, with a search for the band edges over many further k-points): 13 s on 16 vCPUs (Intel Xeon).", "Together these used 8.1 vCPU-minutes."]}}